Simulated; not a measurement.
{"formula": "LaAgMo2O8", "space_group": "I-4", "property": "effective masses", "method": {"name": "r²SCAN without spin–orbit coupling or phonons, as the bare bands' conductivity masses, averaged over each edge's carriers at 300 K", "program": "The DFT code and BoltzTraP2 26.3.1", "known_error": "We have no test on bands as narrow as its holes', whose masses depend strongly on the functional, and whose real carriers often hop as small polarons, while in our tests the electrons' masses of 12 semiconductors were 8% off HSE06's."}, "notes": ["A carrier's mass is the harmonic mean over directions.", "The distance to the next band is the least at one k-point, among the states within 0.1 eV of the edge.", "Coordinates of k are in the reciprocal axes of the conventional cell.", "The remaining notes are on the crystal's structure and ground state.", "r²SCAN puts Cu's and Ag's filled d levels too high, so such a compound's gap is typically 0.8 to 1.5 eV too narrow, and can close."], "values": {"electron_mass_mₑ": 1.9, "electron_masses_by_direction_mₑ": {"in the ab plane": 1.3, "along c": 24}, "electron_density_of_states_mass_mₑ": 3.4, "effective_density_of_conduction_states_at_300_K_per_cm3": 1.6e+20, "conduction_bottom_at": "near k = (0, 0, 0.58)", "distance_to_the_next_conduction_band_eV": 0.17, "hole_mass_mₑ": 11, "hole_masses_by_direction_mₑ": {"in the ab plane": 9.6, "along c": 14}, "hole_density_of_states_mass_mₑ": 16, "effective_density_of_valence_states_at_300_K_per_cm3": 1.6e+21, "valence_top_at": "near k = (0.12, 0.14, 1)", "distance_to_the_next_valence_band_eV": 0.0}, "structure": {"cell": {"a": 5.372, "c": 11.588}, "sites": [["Ag", "2a", 0, 0, 0], ["La", "2c", 0, 0.5, 0.25], ["Mo", "2b", 0, 0, 0.5], ["Mo", "2d", 0, 0.5, 0.75], ["O", "8g", 0.1407, 0.2336, 0.4133], ["O", "8g", 0.1482, 0.7372, 0.832]], "relaxed_in": "r²SCAN", "starting_structure": "a calculated one from the Alexandria database"}, "ground_state": {"method": "r²SCAN", "program": "dft", "energy_above_hull_meV_per_atom": 0, "magnetic_order": "none"}, "run_times": {"this_property": ["r²SCAN single point with band energies, 2 runs (12 atoms, 75 k-points): 9 s (bands at 2 k-points) and 19 s (bands at 67 k-points) on 4 vCPUs (AMD EPYC).", "r²SCAN single point with band energies, 4 runs (12 atoms, 75 k-points): from 10 s (bands at 106 k-points) to 23 s (bands at 320 k-points) on 16 vCPUs (AMD EPYC), summing to 75 s.", "BoltzTraP2, band interpolation and Boltzmann transport (12 atoms, 6 bands, 423 irreducible k-points): 7 s on 4 vCPUs (AMD EPYC).", "Together these used 22 vCPU-minutes."]}}